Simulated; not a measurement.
{"material": "amorphous SiO₂/largely crystalline HfO₂ with an oxide layer of U, at 10.9×10¹⁴ cations/cm²", "family": "thinner and thicker dipole layers between amorphous silica and largely crystalline hafnia", "design": {"dopant": "U", "codopant": null, "share": 50, "cations": 12}, "added_cations_1e14_per_cm2": {"U": 10.88}, "method": "Learned potentials made this structure. NEP89 quenched the two films, and PET-MAD relaxed them, and then, with every mass set to 25 u, melted the middle of the stack at 5000 K, held it at 3200 K for 4.5 ps, cooled it to 1400 K in 9 ps and then to 100 K, and relaxed it. r²SCAN at 500 eV (PAW, Γ point, dipole correction) then relaxed it for up to 12 steps, towards 0.12 eV/Å. Atoms tagged 0 stayed where the potentials put them, and those tagged 2 moved as one body. The undoped stacks' and crystalline oxides' values were calculated beforehand in the DFT code, with the same PAW files. A threshold shift is the vacuum step of a blank, which is the same stack with a layer of HfO₂, less this stack's. The blank's layer has as many cations as this one. What HSE06 adds to the blank is taken from a blank with eight. No cell was tested for whether bonds still join the silica to the hafnia.", "check_against_measurements": "At this dose the method failed its check. With La, Al and Y, mean shifts from the blank were 0.37 V off, where predicting no shift gives 0.29, though the three came out in the measured order. From the stack with no layer, which wasn't the check's zero, they were 0.20 V off. The measured values were interpolated or scaled from other doses, and the other elements and quantities are unchecked at this one. No measured shift was compared for U.", "limits": "There is no silicon channel, gate metal or fixed charge, and the layer was put at the interface by hand. The potentials have no explicit long-range electrostatics. PET-MAD's energies favour large dipoles more than r²SCAN's do, so it probably exaggerates differences between layers. The slab's free faces can set its gap. The melt's height is fixed by an assumed volume for each oxide, which the added thickness mostly repeats.", "note": "This is one small glass. Its step scatters from glass to glass by 0.6 to 1.2 V, depending on the layer, so only the mean of many is a prediction. A state's shares are as the DFT code divides it among the atoms, and another division would give other shares.", "zero_of_the_shifts": "The blank only adds HfO₂ to HfO₂, which should shift nothing, yet its vacuum step lies 0.41 ± 0.05 V from that of the stack with no layer, for an unknown cause. So the zero of these shifts is unsure by about that much, and those from the blank were mostly more negative than the measured ones. This layer's mean shift is negative from the blank and positive from the stack with no layer, so the calculation doesn't show which way it moves a threshold.", "threshold_shift_of_all_cells_V": {"mean": -0.301, "standard_error": 0.068, "cells": 117, "mean_from_the_stack_with_no_layer": 0.096}, "r2SCAN": {"vacuum_step_hafnia_less_silica_eV": -1.371, "slab_gap_eV": 1.548, "highest_filled_state_shares": {"Si": 0.0, "O": 0.95, "Hf": 0.05, "U": 0.0}, "lowest_empty_state_shares": {"Si": 0.0, "O": 0.09, "Hf": 0.0, "U": 0.91}, "threshold_shift_V": -0.213, "largest_force_left_eV_per_angstrom": 0.943, "dopants": {"U": {"effective_coordination_number": 4.32, "oxygen_bond_angstrom": 1.996, "share_of_its_oxygens_on_Si": 0.1, "share_of_its_oxygens_on_Hf": 0.53}}, "Si_O_Si_bridges": 45, "oxygens_on_one_Si": 6, "O_O_bonds": 0}, "structure_from_the_learned_potentials": {"cell_angstrom": [10.5, 10.5, 32.0], "elements": "Si Si O O O O O Si O O Si O O O Si O O O Si O O Si Si O O O O Si O O O O Si O Si O Si O Si O O O O O Si O Si Si Si O O Si Si O O O O O O Si O O O O O Si O Si Si O Si O O O O Hf O Hf Hf Hf O O O O O O Hf Hf Hf O O O Hf Hf Hf O O O O O Hf O O O O Hf Hf O O Hf O Hf O O O Hf Hf O O O Hf Hf O O Hf O Hf Hf O Hf O Hf O O O O O O O O O O O O O O O O O O O O U O O O O O U O O U O U O U O U O O O O U O O U O U O U U O U O O O O O O O O O", "tags": "000111010100000011001001000110110001111011011111100000000101101100010110222122122112112112122112112122221111222212121212121111222122111111112222111111111111111111111111111111111111111111111111", "positions_angstrom": [[7.484, 8.54, 5.982], [7.099, 0.85, 5.971], [1.597, 6.34, 5.64], [5.678, 0.659, 11.618], [5.293, 4.065, 11.73], [1.427, 6.188, 13.629], [4.735, 9.194, 8.649], [1.922, 9.496, 11.308], [6.748, 2.186, 5.105], [0.576, 10.381, 11.009], [2.865, 2.581, 6.107], [6.34, 3.605, 7.215], [8.898, 7.745, 6.029], [1.711, 3.65, 5.67], [1.023, 4.974, 6.282], [5.766, 0.5, 6.871], [2.611, 4.244, 11.813], [7.596, 7.645, 14.024], [5.43, 6.338, 5.746], [4.28, 2.982, 5.467], [7.107, 2.504, 10.442], [6.027, 9.98, 8.121], [9.657, 0.68, 7.801], [7.802, 4.364, 12.063], [5.428, 6.012, 7.361], [2.886, 7.628, 7.597], [1.308, 4.886, 7.884], [3.957, 3.785, 12.601], [1.448, 6.116, 10.169], [9.919, 5.189, 6.09], [6.745, 0.229, 9.305], [10.27, 9.612, 21.685], [6.574, 5.019, 7.998], [10.076, 2.051, 8.595], [5.82, 3.424, 5.674], [1.538, 2.928, 9.826], [6.984, 0.928, 10.714], [3.891, 2.188, 12.826], [2.841, 5.439, 10.707], [6.456, 7.503, 5.316], [3.913, 1.952, 10.146], [9.894, 4.623, 9.417], [7.07, 8.876, 7.53], [1.602, 8.419, 12.478], [6.69, 3.975, 10.952], [6.578, 4.874, 9.604], [9.384, 4.145, 12.387], [4.14, 1.175, 11.577], [9.564, 9.903, 10.605], [3.097, 2.569, 7.707], [2.08, 8.963, 5.511], [1.762, 10.338, 6.341], [2.645, 7.499, 5.992], [8.332, 1.097, 6.991], [2.472, 10.2, 7.785], [7.482, 9.965, 5.171], [10.321, 6.966, 8.041], [2.438, 8.771, 9.946], [4.007, 6.961, 5.303], [0.472, 5.755, 8.948], [3.125, 10.457, 11.782], [2.395, 1.121, 5.587], [9.474, 10.048, 8.971], [3.538, 4.566, 9.487], [0.201, 0.15, 6.671], [9.241, 6.435, 6.919], [7.943, 5.784, 7.611], [10.449, 3.109, 9.771], [3.154, 8.936, 8.519], [9.412, 8.412, 11.243], [3.036, 3.012, 9.259], [5.884, 4.93, 5.018], [5.701, 4.139, 24.965], [5.704, 7.64, 24.959], [8.229, 0.646, 25.159], [5.122, 8.856, 20.2], [8.226, 7.644, 25.156], [4.445, 0.639, 26.542], [6.004, 0.686, 22.666], [9.694, 4.142, 26.554], [2.975, 7.636, 25.15], [9.909, 2.131, 22.531], [8.75, 0.891, 18.051], [0.454, 0.652, 24.961], [2.328, 6.766, 18.22], [6.464, 9.351, 23.279], [4.446, 4.137, 26.548], [3.866, 7.76, 17.171], [0.729, 0.512, 22.722], [5.735, 2.391, 26.922], [1.676, 9.35, 23.367], [0.45, 4.14, 24.971], [9.695, 7.643, 26.543], [8.05, 6.306, 21.655], [0.635, 7.685, 22.531], [3.295, 2.385, 26.977], [9.298, 7.224, 22.802], [3.972, 8.319, 21.719], [0.486, 9.394, 26.905], [7.602, 0.921, 21.272], [1.863, 9.39, 25.438], [0.453, 7.638, 24.961], [2.979, 0.643, 25.152], [3.296, 9.387, 26.963], [9.924, 3.769, 13.852], [10.028, 4.446, 15.73], [5.432, 4.176, 22.887], [5.082, 7.14, 18.828], [8.545, 5.898, 26.976], [9.698, 0.644, 26.546], [5.706, 0.65, 24.963], [1.859, 2.39, 25.451], [8.813, 7.821, 20.325], [5.734, 9.391, 26.91], [4.537, 2.289, 22.765], [7.111, 5.892, 25.448], [1.398, 5.378, 19.42], [8.226, 4.143, 25.168], [0.055, 5.541, 17.931], [3.296, 5.892, 26.974], [0.631, 7.266, 17.03], [7.113, 9.394, 25.446], [1.782, 2.44, 23.303], [1.405, 5.893, 23.347], [0.628, 4.108, 22.841], [7.068, 2.501, 23.245], [4.444, 7.637, 26.538], [1.858, 5.887, 25.45], [8.548, 9.393, 26.974], [5.227, 7.444, 22.941], [0.485, 5.894, 26.922], [7.111, 2.394, 25.453], [6.286, 7.324, 21.217], [1.796, 4.726, 15.924], [7.676, 5.701, 19.57], [6.86, 5.902, 23.338], [1.687, 4.068, 21.164], [4.3, 4.639, 18.409], [3.163, 2.191, 16.065], [0.883, 6.7, 20.773], [8.547, 2.392, 26.982], [5.734, 5.891, 26.914], [0.487, 2.389, 26.925], [2.975, 4.139, 25.165], [5.906, 0.623, 17.029], [5.471, 3.455, 16.187], [8.381, 0.323, 11.285], [4.311, 3.958, 20.881], [5.743, 10.423, 14.144], [10.276, 8.678, 18.167], [4.659, 7.77, 13.792], [3.982, 4.672, 13.935], [3.223, 2.417, 21.004], [6.793, 5.614, 17.2], [1.687, 3.306, 18.848], [0.024, 0.833, 19.804], [9.291, 4.613, 22.045], [1.663, 0.494, 17.663], [8.979, 9.546, 19.549], [5.896, 8.046, 16.23], [4.326, 6.08, 16.019], [9.898, 7.535, 13.164], [3.76, 9.644, 16.146], [3.666, 0.566, 17.43], [4.262, 5.71, 23.032], [0.182, 1.962, 18.268], [2.208, 7.692, 15.797], [7.207, 2.257, 17.135], [3.616, 6.554, 11.564], [0.378, 2.664, 16.494], [9.798, 5.799, 12.25], [9.881, 9.1, 14.016], [6.981, 9.869, 15.252], [8.691, 3.588, 17.032], [8.236, 9.209, 16.326], [8.327, 2.794, 21.373], [4.955, 0.262, 21.06], [5.927, 5.201, 19.169], [6.732, 4.322, 21.327], [3.628, 4.108, 16.12], [3.058, 6.985, 13.68], [7.758, 1.442, 15.442], [6.878, 6.446, 15.475], [3.859, 9.292, 18.662], [9.994, 6.548, 15.454], [6.623, 3.038, 18.854], [3.895, 1.776, 18.923], [7.941, 4.985, 14.929], [2.156, 0.883, 21.225], [7.014, 9.493, 19.421], [9.364, 3.18, 19.772], [9.939, 3.038, 11.32]]}, "structure_after_r2SCAN": {"cell_angstrom": [10.5, 10.5, 32.0], "elements": "Si Si O O O O O Si O O Si O O O Si O O O Si O O Si Si O O O O Si O O O O Si O Si O Si O Si O O O O O Si O Si Si Si O O Si Si O O O O O O Si O O O O O Si O Si Si O Si O O O O Hf O Hf Hf Hf O O O O O O Hf Hf Hf O O O Hf Hf Hf O O O O O Hf O O O O Hf Hf O O Hf O Hf O O O Hf Hf O O O Hf Hf O O Hf O Hf Hf O Hf O Hf O O O O O O O O O O O O O O O O O O O O U O O O O O U O O U O U O U O U O O O O U O O U O U O U U O U O O O O O O O O O", "tags": "000111010100000011001001000110110001111011011111100000000101101100010110222122122112112112122112112122221111222212121212121111222122111111112222111111111111111111111111111111111111111111111111", "positions_angstrom": [[7.484, 8.54, 5.982], [7.099, 0.85, 5.971], [1.597, 6.34, 5.64], [5.723, 0.72, 11.621], [5.359, 4.017, 11.694], [1.463, 6.186, 13.462], [4.735, 9.194, 8.649], [1.955, 9.53, 11.287], [6.748, 2.186, 5.105], [0.626, 10.432, 10.994], [2.865, 2.581, 6.107], [6.34, 3.605, 7.215], [8.898, 7.745, 6.029], [1.711, 3.65, 5.67], [1.023, 4.974, 6.282], [5.766, 0.5, 6.871], [2.718, 4.334, 11.903], [8.016, 7.539, 13.964], [5.43, 6.338, 5.746], [4.28, 2.982, 5.467], [7.158, 2.514, 10.367], [6.027, 9.98, 8.121], [9.657, 0.68, 7.801], [7.864, 4.453, 11.905], [5.428, 6.012, 7.361], [2.886, 7.628, 7.597], [1.308, 4.886, 7.884], [4.073, 3.776, 12.62], [1.462, 6.085, 10.168], [9.919, 5.189, 6.09], [6.75, 0.211, 9.313], [10.96, 9.548, 21.392], [6.574, 5.019, 7.998], [10.076, 2.051, 8.595], [5.82, 3.424, 5.674], [1.555, 2.944, 9.851], [7.022, 0.946, 10.694], [3.909, 2.19, 12.81], [2.871, 5.437, 10.685], [6.456, 7.503, 5.316], [3.924, 1.935, 10.125], [9.896, 4.615, 9.406], [7.07, 8.876, 7.53], [1.628, 8.455, 12.471], [6.732, 3.975, 10.883], [6.543, 4.903, 9.586], [9.415, 4.274, 12.298], [4.176, 1.187, 11.559], [9.611, 9.954, 10.594], [3.097, 2.569, 7.707], [2.08, 8.963, 5.511], [1.762, 10.338, 6.341], [2.645, 7.499, 5.992], [8.332, 1.097, 6.991], [2.472, 10.2, 7.785], [7.482, 9.965, 5.171], [10.321, 6.966, 8.041], [2.432, 8.766, 9.941], [4.007, 6.961, 5.303], [0.47, 5.751, 8.946], [3.19, 10.444, 11.765], [2.395, 1.121, 5.587], [9.5, 10.046, 8.965], [3.558, 4.542, 9.495], [0.201, 0.15, 6.671], [9.241, 6.435, 6.919], [7.943, 5.784, 7.611], [10.463, 3.108, 9.772], [3.154, 8.936, 8.519], [9.474, 8.469, 11.25], [3.042, 2.998, 9.253], [5.884, 4.93, 5.018], [6.65, 4.044, 24.585], [6.652, 7.545, 24.578], [9.177, 0.551, 24.779], [5.789, 8.878, 19.869], [9.174, 7.549, 24.776], [5.393, 0.544, 26.162], [6.944, 0.614, 22.365], [10.643, 4.047, 26.174], [3.923, 7.541, 24.769], [10.797, 2.164, 22.344], [9.365, 1.012, 17.977], [1.403, 0.557, 24.581], [2.757, 7.116, 18.019], [7.399, 9.254, 22.857], [5.395, 4.042, 26.168], [4.24, 7.951, 16.966], [1.551, 0.431, 22.332], [6.683, 2.296, 26.542], [2.493, 9.285, 22.977], [1.399, 4.045, 24.591], [10.643, 7.548, 26.163], [8.882, 6.191, 21.212], [1.466, 7.563, 22.283], [4.244, 2.29, 26.597], [10.131, 7.061, 22.416], [4.831, 8.407, 21.514], [1.435, 9.299, 26.525], [8.509, 0.812, 20.941], [2.812, 9.295, 25.058], [1.401, 7.543, 24.58], [3.927, 0.548, 24.772], [4.244, 9.292, 26.583], [9.849, 4.021, 13.829], [10.501, 4.565, 15.599], [6.408, 4.106, 22.522], [5.615, 7.34, 18.484], [9.494, 5.802, 26.596], [10.647, 0.548, 26.166], [6.654, 0.555, 24.583], [2.808, 2.295, 25.071], [9.454, 7.859, 20.043], [6.683, 9.296, 26.53], [5.466, 2.198, 22.648], [8.059, 5.797, 25.068], [2.303, 5.401, 19.094], [9.175, 4.048, 24.788], [0.689, 5.658, 17.804], [4.245, 5.797, 26.594], [0.957, 7.401, 16.928], [8.062, 9.299, 25.066], [2.75, 2.33, 22.875], [2.358, 5.798, 22.986], [1.61, 4.041, 22.425], [8.02, 2.408, 22.868], [5.392, 7.542, 26.158], [2.807, 5.792, 25.07], [9.496, 9.298, 26.594], [6.078, 7.356, 22.596], [1.434, 5.799, 26.542], [8.059, 2.298, 25.073], [6.951, 7.091, 20.774], [2.088, 4.789, 15.601], [8.245, 5.74, 19.062], [7.766, 5.833, 22.938], [2.603, 3.833, 20.694], [4.52, 5.022, 18.551], [3.39, 2.155, 15.736], [1.746, 6.563, 20.558], [9.496, 2.297, 26.602], [6.683, 5.796, 26.534], [1.435, 2.294, 26.545], [3.924, 4.044, 24.785], [6.461, 0.595, 16.79], [5.54, 3.315, 16.371], [8.437, 0.384, 11.251], [5.332, 3.702, 20.673], [6.715, 10.25, 13.87], [10.885, 8.92, 18.111], [4.834, 7.581, 13.668], [4.247, 4.639, 13.966], [4.218, 2.148, 20.894], [6.931, 5.587, 16.909], [2.331, 3.542, 18.054], [0.56, 1.172, 19.883], [10.272, 4.546, 21.622], [2.208, 0.602, 17.641], [9.613, 9.7, 19.522], [6.213, 8.047, 15.883], [4.503, 6.122, 15.981], [9.972, 7.59, 13.129], [4.091, 9.767, 15.915], [4.224, 0.711, 17.163], [5.176, 5.609, 22.66], [0.773, 2.054, 18.072], [2.462, 7.771, 15.539], [7.711, 2.33, 16.904], [3.663, 6.605, 11.472], [0.638, 2.597, 16.237], [9.844, 5.898, 12.096], [9.906, 9.248, 13.972], [7.747, 9.726, 15.175], [8.992, 3.889, 16.713], [8.737, 9.115, 16.516], [9.338, 2.729, 21.024], [5.722, 0.41, 20.793], [6.436, 5.38, 18.901], [7.786, 4.238, 20.979], [3.78, 4.043, 16.163], [3.127, 6.924, 13.568], [8.355, 1.498, 15.333], [6.495, 6.295, 14.997], [4.47, 9.508, 18.425], [10.288, 6.598, 15.386], [7.161, 3.094, 18.559], [4.456, 1.894, 18.694], [7.205, 4.778, 14.408], [3.001, 0.674, 20.885], [7.645, 9.5, 19.283], [10.09, 3.438, 19.313], [10.0, 3.082, 11.345]]}, "run_times": ["melt and quench of 2 cells with the learned potential PET-MAD, 64 runs (192 atoms): 3,184 to 7,906 s each on 4 vCPUs (AMD EPYC, Intel Xeon).", "r²SCAN relaxation, 128 runs (192 atoms): 1,016 to 10,690 s each on 16 vCPUs (AMD EPYC, Intel Xeon).", "HSE06 single point, 4 runs (192 atoms): 844 to 1,442 s each on 16 vCPUs (AMD EPYC)."]}